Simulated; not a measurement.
{"formula": "YAuGe", "space_group": "P6_3mc", "property": "shifts of the vibrations at Γ with pressure", "method": {"name": "harmonic modes at Γ, from force constants by perturbation theory in r²SCAN, in cells with 2% less and more volume, with the shape and atoms relaxed", "program": "The DFT code, with our own scripts for the modes and their slopes", "known_error": "In our only test on a metal, Sb, the slope was nearly twice the measured one, while in 14 insulators without moments, half of 62 measured slopes, all under 10 cm⁻¹ per GPa, were met within 0.4."}, "notes": ["A Grüneisen parameter is −d ln ν/d ln V, and a slope is that times the frequency over the bulk modulus, both at zero pressure and 0 K.", "In our tests, two codes' Grüneisen parameters differed by up to 0.15 for lines above 170 cm⁻¹, and mostly by up to 0.4 for those from 90 to 150, and none under 90 was compared. For a line near 90 cm⁻¹ that pressure softens fast, they were −5.9 and −4.4.", "In our tests on 20 non-magnetic metals in r²SCAN, 1.5 times the k-points along each axis changed the highest line's Grüneisen parameter by 3% or less in 18, and by 10 and 14% in the other two.", "The k-points can move a metal's low modes far: in our tests a denser mesh raised one by half in one metal, and made a large imaginary one real in another.", "The values leave out spin–orbit coupling."], "caution": "Some of these results are doubtful; see the notes after them.", "values": {"highest_mode_slope_cm-1_per_GPa": 3.5, "highest_mode_gruneisen_parameter": 1.65, "least_gruneisen_parameter_of_modes_from_50_cm-1": 1.65, "modes": [{"frequency_cm-1": 68, "symmetry": "B1", "allowed_in": "neither Raman nor infrared", "gruneisen_parameter": 2.7, "slope_cm-1_per_GPa": 1.9, "kinetic_energy_and_motion": "Au 100%"}, {"frequency_cm-1": 74, "symmetry": "E2", "allowed_in": "Raman", "gruneisen_parameter": 2.5, "slope_cm-1_per_GPa": 1.9, "kinetic_energy_and_motion": "Au 86%"}, {"frequency_cm-1": 81, "symmetry": "A1", "allowed_in": "Raman and infrared", "gruneisen_parameter": 2.5, "slope_cm-1_per_GPa": 2.1, "kinetic_energy_and_motion": "Au 45%, Ge 28%, Y 27%"}, {"frequency_cm-1": 119, "symmetry": "E2", "allowed_in": "Raman", "gruneisen_parameter": 2.4, "slope_cm-1_per_GPa": 3.0, "kinetic_energy_and_motion": "Y 86%"}, {"frequency_cm-1": 132, "symmetry": "E1", "allowed_in": "Raman and infrared", "gruneisen_parameter": 2.4, "slope_cm-1_per_GPa": 3.4, "kinetic_energy_and_motion": "Y 59%, Au 38%"}, {"frequency_cm-1": 137, "symmetry": "A1", "allowed_in": "Raman and infrared", "gruneisen_parameter": 2.6, "slope_cm-1_per_GPa": 3.7, "kinetic_energy_and_motion": "Ge 52%, Y 48%"}, {"frequency_cm-1": 143, "symmetry": "B1", "allowed_in": "neither Raman nor infrared", "gruneisen_parameter": 2.0, "slope_cm-1_per_GPa": 3.0, "kinetic_energy_and_motion": "Ge 100%"}, {"frequency_cm-1": 195, "symmetry": "E2", "allowed_in": "Raman", "gruneisen_parameter": 1.77, "slope_cm-1_per_GPa": 3.6, "kinetic_energy_and_motion": "Ge 75%; stretches Au–Ge"}, {"frequency_cm-1": 197, "symmetry": "E1", "allowed_in": "Raman and infrared", "gruneisen_parameter": 1.73, "slope_cm-1_per_GPa": 3.6, "kinetic_energy_and_motion": "Ge 77%, Y 16%; stretches Au–Ge"}, {"frequency_cm-1": 200, "symmetry": "B1", "allowed_in": "neither Raman nor infrared", "gruneisen_parameter": 1.65, "slope_cm-1_per_GPa": 3.5, "kinetic_energy_and_motion": "Y 99%"}], "bulk_modulus_GPa": 95, "percent_change_of_axes_for_1_percent_of_volume": {"a": 0.19, "c": 0.62}}, "structure": {"cell": {"a": 4.422, "c": 7.414}, "sites": [["Y", "2a", 0, 0, 0], ["Au", "2b", "1/3", "2/3", 0.2163], ["Ge", "2b", "1/3", "2/3", 0.7914]], "relaxed_in": "r²SCAN", "starting_structure": "a measured one from the Crystallography Open Database"}, "ground_state": {"method": "r²SCAN", "program": "dft", "energy_above_hull_meV_per_atom": 0, "magnetic_order": "none"}, "notes_on_the_results": {"notes": ["If it's really a metal, free electrons largely hide the infrared lines.", "A separate calculation of its harmonic spectrum, by frozen waves, found no imaginary mode at its own wavevectors.", "The remaining notes are on the crystal's structure and ground state.", "Learned potentials relaxed some other structures of this formula and put them higher, and DFT didn't calculate them, so one may still be lower.", "Spin–orbit coupling takes the ground state's density of states at the Fermi level from 0.13 to 0.10 per eV per atom."]}, "run_times": {"this_property": ["r²SCAN relaxation in a fixed cell, 7 runs (6 atoms, 847 k-points): from 7 s (2 steps) to 11 s (3 steps) on 16 vCPUs (AMD EPYC), summing to 64 s.", "r²SCAN DFPT Γ-point phonons with their ground state, 3 runs (6 atoms, 847 k-points): 3.0 to 3.5 min each on 16 vCPUs (AMD EPYC), summing to 9.6 min.", "Together these used 2.8 vCPU-hours."]}}